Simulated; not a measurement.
{"formula": "Ag2MgGaF7", "space_group": "Imma", "property": "phonon spectrum", "method": {"name": "harmonic phonons by finite displacements in r²SCAN", "program": "Our DFT code for the forces and phonopy 4.13 for the interpolation, with our own scripts for the force constants and sums", "known_error": "In our tests of r²SCAN, 11 of 136 crystals with a measured structure had an imaginary mode, and in 7 crystals whose lowest mode was at 20i to 73i cm⁻¹, VASP's lay within 9 cm⁻¹ of it."}, "notes": ["The force constants are from frozen waves at 5 distinct wavevectors, on a superlattice that is at least 14 Å across.", "The LO–TO splitting is from Born charges and ε∞ found by perturbation theory in our DFT code with r²SCAN.", "The optical frequencies at Γ are without the shift of the longitudinal modes.", "The zone's boundary is listed only where a wave doubles the cell.", "The dispersion's lines are in the reciprocal axes of the conventional cell, and run from Γ up to the wave that doubles the primitive cell. A point with * is interpolated, which is least sure for the lowest branches, and can make a real mode imaginary. At ζ = 0 the longitudinal modes have their shift for that direction. A mode with * that lies below the lowest calculated one may be the interpolation's own error.", "A negative frequency is an imaginary one.", "Wavevectors q are in the reciprocal axes of the conventional cell. After ≡ comes the shortest equivalent one.", "The remaining notes are on the crystal's structure and ground state.", "r²SCAN puts Cu's and Ag's filled d levels too high, so such a compound's gap is typically 1 to 2 eV too narrow, and can close."], "caution": "Some of these results are doubtful; see the notes after them.", "values": {"has_imaginary_modes": true, "most_imaginary_frequency_cm-1": -18, "most_imaginary_at": "q = (1/2, 0, 1/2)", "highest_frequency_cm-1": 603, "optical_frequencies_at_gamma_cm-1": [-16, -13, 33, 33, 43, 51, 63, 64, 65, 68, 84, 91, 112, 114, 134, 140, 145, 147, 149, 153, 155, 160, 173, 185, 185, 189, 204, 205, 213, 214, 240, 241, 242, 243, 246, 251, 272, 272, 290, 304, 304, 307, 317, 321, 381, 390, 391, 404, 404, 404, 406, 424, 440, 447, 454, 508, 518, 529, 534, 550, 562, 566, 583], "highest_longitudinal_frequency_at_gamma_cm-1": 596, "frequencies_at_zone_boundary_cm-1": {"q = (1/2, 0, 1/2)": [-18, -5, 12, 28, 38, 47, 53, 57, 57, 76, 81, 82, 89, 96, 103, 106, 127, 127, 135, 137, 150, 151, 159, 163, 164, 165, 181, 182, 189, 190, 202, 221, 234, 250, 256, 263, 264, 280, 286, 286, 288, 295, 297, 297, 300, 305, 323, 335, 346, 379, 379, 400, 405, 418, 448, 452, 466, 468, 492, 513, 527, 545, 548, 582, 593, 596], "q = (0, 0, 1) ≡ (0, 1, 0)": [-16, -6, 18, 34, 36, 42, 49, 63, 63, 72, 84, 85, 86, 109, 116, 116, 122, 136, 139, 139, 140, 142, 150, 156, 161, 183, 184, 190, 198, 203, 205, 210, 213, 254, 255, 262, 265, 268, 274, 278, 281, 286, 307, 319, 323, 330, 334, 339, 344, 363, 366, 393, 407, 419, 442, 462, 464, 466, 467, 507, 520, 528, 575, 584, 598, 598], "q = (0, 1/2, 1/2)": [-9, 17, 29, 32, 36, 45, 50, 53, 55, 59, 67, 86, 91, 111, 112, 113, 116, 122, 128, 133, 145, 148, 154, 170, 177, 178, 182, 182, 187, 194, 199, 216, 227, 234, 236, 240, 255, 272, 276, 283, 284, 292, 296, 314, 315, 316, 326, 339, 373, 390, 394, 397, 406, 408, 440, 459, 466, 468, 487, 513, 534, 543, 557, 566, 579, 603], "q = (1/2, 1/2, 0)": [-9, -9, 36, 36, 49, 49, 52, 52, 68, 68, 82, 82, 93, 93, 103, 103, 120, 120, 126, 126, 156, 156, 166, 166, 170, 170, 172, 172, 191, 191, 221, 221, 230, 230, 260, 260, 272, 272, 284, 284, 292, 292, 298, 298, 310, 310, 335, 335, 359, 359, 382, 382, 423, 423, 452, 452, 458, 458, 489, 489, 543, 543, 577, 577, 589, 589]}, "dispersion_cm-1": {"(ζ, 0, 0)": {"ζ = 0": [-16, -13, 0, 0, 0, 33, 33, 43, 51, 63, 64, 67, 68, 83, 91, 112, 126, 134, 140, 145, 147, 149, 153, 155, 160, 173, 185, 185, 189, 205, 206, 213, 214, 240, 241, 242, 243, 251, 272, 272, 290, 302, 303, 304, 307, 317, 321, 381, 390, 391, 404, 404, 406, 418, 424, 440, 447, 454, 518, 529, 534, 539, 550, 566, 583, 596], "ζ = 1/2*": [-18, -11, 5, 27, 45, 53, 54, 61, 66, 70, 79, 80, 86, 98, 107, 109, 111, 121, 126, 139, 144, 150, 153, 165, 171, 181, 182, 182, 183, 193, 214, 215, 242, 245, 251, 257, 267, 269, 274, 281, 291, 297, 302, 310, 311, 312, 325, 328, 362, 365, 380, 391, 416, 423, 443, 447, 457, 467, 496, 502, 519, 539, 570, 583, 591, 597], "ζ = 7/12*": [-19, -12, 10, 27, 46, 52, 56, 58, 68, 69, 80, 83, 89, 99, 109, 110, 113, 120, 130, 140, 145, 148, 157, 160, 173, 179, 181, 181, 184, 199, 212, 215, 244, 245, 255, 260, 266, 274, 275, 279, 284, 289, 302, 306, 312, 321, 328, 332, 357, 361, 373, 388, 415, 424, 443, 452, 458, 478, 490, 492, 517, 537, 574, 587, 592, 595], "ζ = 1": [-16, -6, 18, 34, 36, 42, 49, 63, 63, 72, 84, 85, 86, 109, 116, 116, 122, 136, 139, 139, 140, 142, 150, 156, 161, 183, 184, 190, 198, 203, 205, 210, 213, 254, 255, 262, 265, 268, 274, 278, 281, 286, 307, 319, 323, 330, 334, 339, 344, 363, 366, 393, 407, 419, 442, 462, 464, 466, 467, 507, 520, 528, 575, 584, 598, 598]}, "(0, ζ, 0)": {"ζ = 0": [-16, -13, 0, 0, 0, 33, 43, 43, 51, 63, 64, 65, 68, 91, 94, 112, 114, 136, 140, 145, 147, 149, 153, 155, 160, 173, 185, 189, 201, 204, 205, 214, 214, 240, 241, 242, 243, 246, 251, 272, 290, 303, 304, 307, 317, 321, 329, 381, 390, 404, 404, 404, 406, 406, 424, 440, 451, 454, 508, 518, 534, 550, 562, 566, 582, 583], "ζ = 1/3*": [-16, -7, 22, 29, 39, 41, 44, 52, 52, 64, 64, 66, 77, 91, 109, 115, 128, 134, 134, 138, 140, 146, 147, 149, 167, 172, 180, 194, 199, 199, 200, 224, 227, 232, 235, 247, 249, 261, 261, 272, 287, 297, 303, 305, 311, 325, 333, 383, 388, 389, 390, 395, 401, 411, 437, 444, 454, 456, 504, 509, 526, 557, 563, 577, 577, 590], "ζ = 1/2*": [-16, 6, 30, 34, 38, 45, 50, 52, 63, 64, 65, 71, 88, 95, 116, 121, 125, 130, 131, 134, 144, 146, 147, 151, 161, 169, 185, 191, 196, 197, 205, 226, 228, 231, 235, 253, 254, 271, 272, 274, 285, 292, 299, 300, 312, 326, 335, 377, 379, 380, 384, 387, 404, 410, 445, 447, 455, 459, 492, 510, 519, 551, 571, 575, 585, 593], "ζ = 1": [-16, -6, 18, 34, 36, 42, 49, 63, 63, 72, 84, 85, 86, 109, 116, 116, 122, 136, 139, 139, 140, 142, 150, 156, 161, 183, 184, 190, 198, 203, 205, 210, 213, 254, 255, 262, 265, 268, 274, 278, 281, 286, 307, 319, 323, 330, 334, 339, 344, 363, 366, 393, 407, 419, 442, 462, 464, 466, 467, 507, 520, 528, 575, 584, 598, 598]}, "(0, 0, ζ)": {"ζ = 0": [-16, 0, 0, 0, 22, 33, 33, 51, 53, 63, 64, 65, 68, 83, 91, 114, 119, 134, 140, 147, 149, 153, 155, 155, 160, 182, 185, 185, 189, 204, 205, 213, 214, 240, 241, 242, 246, 251, 260, 272, 274, 290, 303, 307, 311, 317, 321, 381, 390, 391, 404, 404, 406, 413, 424, 447, 450, 506, 508, 518, 529, 550, 562, 562, 566, 583], "ζ = 1/2*": [-8, 21, 27, 29, 41, 43, 47, 48, 56, 61, 63, 87, 102, 107, 111, 113, 118, 122, 125, 137, 144, 149, 152, 160, 167, 171, 178, 189, 197, 204, 204, 210, 213, 245, 253, 254, 257, 263, 275, 276, 286, 288, 290, 296, 305, 316, 326, 375, 377, 385, 386, 394, 405, 409, 441, 446, 451, 488, 501, 517, 520, 541, 559, 573, 584, 594], "ζ = 1": [-16, -6, 18, 34, 36, 42, 49, 63, 63, 72, 84, 85, 86, 109, 116, 116, 122, 136, 139, 139, 140, 142, 150, 156, 161, 183, 184, 190, 198, 203, 205, 210, 213, 254, 255, 262, 265, 268, 274, 278, 281, 286, 307, 319, 323, 330, 334, 339, 344, 363, 366, 393, 407, 419, 442, 462, 464, 466, 467, 507, 520, 528, 575, 584, 598, 598]}}, "density_of_states": {"bin_width_cm-1": 40, "percent_of_modes": [5, 10, 8, 10, 10, 6, 9, 10, 3, 6, 4, 5, 4, 3, 5, 0], "percent_imaginary": 1.9}, "mean_frequency_cm-1": null, "zero_point_energy_meV_per_atom": null, "vibrational_entropy_J_per_K_mol_atoms": null, "isochoric_heat_capacity_J_per_K_mol_atoms": null}, "structure": {"cell": {"a": 7.255, "b": 10.188, "c": 7.671}, "sites": [["Ag", "4a", 0, 0, 0], ["Ag", "4c", 0.25, 0.25, 0.25], ["Mg", "4d", 0.25, 0.25, 0.75], ["Ga", "4b", 0, 0, 0.5], ["F", "4e", 0, 0.25, 0.8454], ["F", "8h", 0, 0.0919, 0.2831], ["F", "16j", 0.1882, 0.1141, 0.5744]], "relaxed_in": "r²SCAN", "starting_structure": "a calculated one from the Materials Cloud three-dimensional crystals database, as copied in the data set Massive Atomic Diversity"}, "ground_state": {"method": "r²SCAN", "program": "our DFT code", "energy_above_hull_meV_per_atom": 0, "magnetic_order": "none"}, "notes_on_the_results": {"notes": ["There are imaginary modes at 5 of the 5 wavevectors that were calculated. The lowest calculated mode is 18i cm⁻¹ at q = (1/2, 0, 1/2). It has 53% of its kinetic energy on Ag and 46% on F. F moves furthest. So the crystal would probably distort at 0 K, unless zero-point motion prevents it. Heat can make such a structure stable, which harmonic phonons can't show.", "The sums over the modes don't count as values, since they need every mode to be real. With every imaginary mode, which is 1.9% of all, taken as a real one of the same size, the sums over the zone give a mean frequency of 253 cm⁻¹, a zero-point energy of 47.0 meV per atom, and at 298 K an entropy of 29.8 and a heat capacity of 21.4 J/(K·mol of atoms)."]}, "run_times": {"this_property": ["Our DFT code, r²SCAN single point (22 atoms, 128 k-points): 30 s on 4 vCPUs (AMD EPYC).", "Our DFT code, r²SCAN single point, 92 runs: from 18 s (22 atoms, 128 k-points) to 60 s (44 atoms, 64 k-points) on 16 vCPUs (AMD EPYC), summing to 61 min.", "Our DFT code, r²SCAN DFPT permittivity and Born charges with their ground state (22 atoms, 72 k-points, further k-points of its own for the field's response): 45 s on 16 vCPUs (AMD EPYC).", "phonopy, phonon spectrum and thermal properties from given force constants (22 atoms): 25 s on 4 vCPUs (Intel Xeon).", "phonopy, phonon density of states from given force constants (22 atoms): 9 s on 4 vCPUs (Intel Xeon).", "phonopy, phonon dispersion from given force constants (22 atoms): 2 s on 4 vCPUs (Intel Xeon).", "Together these used 17 vCPU-hours."]}}